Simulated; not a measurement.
{"formula": "SrMnNiP2", "space_group": "I-4m2", "property": "surface energy and work function", "of": {"face": "(1 0 1)", "terminations": ["P, with Ni at 0.39 Å beneath it as cut", "P, with Mn at 0.39 Å beneath it as cut"]}, "method": {"name": "r²SCAN on a slab", "program": "dft", "known_error": "In our r²SCAN tests on four faces of Fe and Ni, work functions were 0.25 to 1.0 eV too low, and Fe's mean surface energy matched measurement; other magnets' are untested."}, "notes": ["The slab was started in the crystal's magnetic order, and no other was tried at the face.", "The surface stress is rough: in our test on one face of a metal, it went from 0.8 to 1.9 N/m with the mesh and the thickness.", "The moments are sizes, for each element's outermost atoms, however deep those lie. Each is within a sphere whose radius is about 0.4 of its atom's shortest bond, so a change in that bond at the face changes the value by that alone.", "The cut breaks 16.5 Sr–P (3.25 Å), 8.3 Mn–Ni (2.75 Å), 4.1 Mn–P (2.30 Å) and 4.1 Ni–P (2.30 Å) bonds per nm², for the two new faces together.", "The slab's two sides differ, so its energy and stress are their means, and any pair of numbers is in the order of the terminations.", "The slab is bare and stoichiometric. A learned potential (PET-OMat) chose its cut and starting positions, from which r²SCAN relaxed it, with its middle held. A reconstruction may have been missed, and no other thickness was tried.", "The remaining notes are on the crystal's structure and ground state.", "r²SCAN can give a metal moments that are too large, or that the real one lacks, and can choose the wrong order."], "caution": "Some of these results are doubtful; see the notes after them.", "values": {"mean_surface_energy_J_per_m2": 1.01, "work_function_eV": [4.51, 4.14], "mean_tensile_surface_stress_averaged_over_directions_N_per_m": 0.2, "outer_atoms_move_out_from_slab_middle_A": [{"P": -0.09}, {"P": -0.03}], "moment_within_spheres_of_topmost_atoms_μB": [{"Mn": 2.77}, {"Mn": 3.59}], "their_moment_within_spheres_in_the_crystal_μB": [{"Mn": 3.16}, {"Mn": 3.16}]}, "structure": {"cell": {"a": 3.894, "c": 11.815}, "sites": [["Sr", "2a", 0, 0, 0], ["Mn", "2c", 0, 0.5, 0.25], ["Ni", "2d", 0, 0.5, 0.75], ["P", "4e", 0, 0, 0.3542]], "relaxed_in": "r²SCAN", "starting_structure": "a calculated one from the Open Quantum Materials Database", "slab": {"atoms": 15, "thickness_A": 11.1, "surface_cell": {"a": 3.89, "b": 6.52, "gamma": 107.4}}}, "ground_state": {"method": "r²SCAN", "program": "dft", "energy_above_hull_meV_per_atom": 38, "magnetic_order": "ferromagnetic"}, "notes_on_the_results": {"notes": ["Those differ slightly, which adds to the error of any difference between the runs, and can by itself fail a check.", "Another cut of this face gives 1.09 J/m², as the mean of its two sides."]}, "run_times": {"this_property": ["The learned potential PET-OMat, first guess at the structure, which DFT may not use (5 atoms): 15 s on 4 vCPUs (AMD EPYC).", "The learned potential PET-OMat, screening and relaxations of candidate slabs, 3 runs (at most 96 atoms): from 32 s (1 face) to 1.7 min (12 faces) on 16 vCPUs (AMD EPYC), summing to 2.9 min.", "r²SCAN relaxation in a fixed cell, 4 runs (spin-polarised, cell with vacuum): from 54 s (20 atoms, 49 k-points, 5 steps) to 2.3 min (30 atoms, 30 k-points, 6 steps) on 16 vCPUs, summing to 5.4 min.", "r²SCAN single point (20 atoms, 100 k-points, spin-polarised, cell with vacuum): 94 s on 16 vCPUs (AMD EPYC).", "r²SCAN single point, 7 runs (spin-polarised): from 36 s (10 atoms, 1,100 k-points) to 2.8 min (30 atoms, 63 k-points, cell with vacuum) on 16 vCPUs, summing to 8.4 min.", "Together these used 4.9 vCPU-hours.", "These runs were for 4 cuts of its faces together."]}}